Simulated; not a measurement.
{"formula": "Pd3Si", "space_group": "Pnma", "property": "vacancy", "of": {"defect": "Pd vacancy", "site": ["Pd", "4c", 0.0055, 0.25, 0.0973], "charge": 0}, "method": {"name": "r²SCAN supercell, relaxed in a fixed cell", "program": "dft", "known_error": "In 25 pure metals the vacancy's energy was 0.3 eV from the measured one on average and up to 1.1 eV off; no alloy or metallic compound was checked, and of magnetic compounds only two oxides, whose O vacancies were 0.3 and 0.9 eV too high."}, "notes": ["It is in a supercell of 64 atoms that repeats every 10.6 Å.", "In the compound the chemical potential of Pd is at most its element's, and wherever it is lower, the vacancy costs less by as much.", "An element's sites are numbered in the order in which the structure lists them."], "caution": "The crystal's structure or ground state is in some doubt; see the notes after the results.", "values": {"formation_energy_with_its_atom_put_in_its_element_eV": 1.5, "the_same_with_no_atom_moved_eV": 1.61, "element_as": "fcc Pd (space group Fm-3m, ferromagnetic in r²SCAN, unlike the real metal; the moments lower it by about 10 meV per atom)", "change_of_net_moment_muB": 0.0}, "structure": {"cell": {"a": 5.829, "b": 7.549, "c": 5.276}, "sites": [["Pd", "4c", 0.0055, 0.25, 0.0973], ["Pd", "8d", 0.1777, 0.0525, 0.6759], ["Si", "4c", 0.393, 0.25, 0.9692]], "relaxed_in": "r²SCAN", "starting_structure": "a calculated one from the Materials Project"}, "ground_state": {"method": "r²SCAN", "program": "dft", "energy_above_hull_meV_per_atom": 0, "magnetic_order": "none"}, "notes_on_the_results": {"notes": ["Of the sites that DFT relaxed, the cheapest is Pd1.", "Relaxing moves the nearest atoms: 2 Si by 0.07 Å inwards on average; 4 Pd by 0.05 Å inwards on average.", "A learned potential (PET-OMat) gave DFT its first guesses, and found no other low minimum by pushing the atoms around this vacancy. Also relaxed: Pd2, 0.16 eV higher (its largest move is Pd's 0.10 Å).", "The remaining notes are on the crystal's structure and ground state.", "Learned potentials relaxed some other structures of this formula and put them higher, and DFT didn't calculate them, so one may still be lower."]}, "run_times": {"this_property": ["The learned potential PET-OMat, relaxations of a supercell with a vacancy (63 atoms, 2 defect positions): 23 s on 16 vCPUs (AMD EPYC).", "r²SCAN relaxation in a fixed cell, 3 runs (3×3×3 k-mesh, 4 steps): from 67 s to 2.0 min (both of those: 63 atoms) on 16 vCPUs (AMD EPYC), summing to 4.5 min.", "r²SCAN single point, 8 runs: from 17 s (16 atoms, 576 k-points) to 3.7 min (63 atoms, 144 k-points) on 16 vCPUs, summing to 16 min.", "r²SCAN single point (16 atoms, 108 k-points): 16 s on 4 vCPUs (AMD EPYC).", "Together these used 5.5 vCPU-hours.", "Its runs, timed or not, include those on the perfect crystal, but not any shared ones behind its element's energy."]}}